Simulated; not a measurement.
{"formula": "Cs4OBrF", "space_group": "P2_1/m", "property": "effective masses", "method": {"name": "r²SCAN+rVV10 without spin–orbit coupling or phonons, as the bare bands' conductivity masses, averaged over each edge's carriers at 300 K", "program": "The DFT code and BoltzTraP2 26.3.1", "known_error": "We have no test on bands as narrow as its holes', whose masses depend strongly on the functional, and whose real carriers often hop as small polarons, while in our tests the electrons' masses of 12 semiconductors were 8% off HSE06's."}, "notes": ["A carrier's mass is the harmonic mean over directions.", "The distance to the next band is the least at one k-point, among the states within 0.1 eV of the edge.", "Values are capped at 50 mₑ. A heavier mass is only rough, and the interpolation's noise can make it far too light.", "Coordinates of k are in the reciprocal axes of the conventional cell.", "The remaining notes are on the crystal's structure and ground state.", "The gap in r²SCAN+rVV10 is typically 20 to 30% too narrow, by our tests."], "caution": "Some of these results are doubtful; see the notes after them.", "values": {"electron_mass_mₑ": 0.45, "electron_masses_by_direction_mₑ": {"along b": 0.41, "at 10° from the normal to the bc plane": 0.45, "at 10° from c": 0.51}, "electron_density_of_states_mass_mₑ": 0.44, "effective_density_of_conduction_states_at_300_K_per_cm3": 7.4e+18, "conduction_bottom_at": "Γ", "distance_to_the_next_conduction_band_eV": 1.22, "hole_mass_mₑ": 14, "hole_masses_by_direction_mₑ": {"along b": 6.5, "at 18° from the normal to the bc plane": 22, "at 18° from c": "over 50"}, "hole_density_of_states_mass_mₑ": 18, "effective_density_of_valence_states_at_300_K_per_cm3": 1.9e+21, "valence_top_at": "near k = (0.27, 0.33, 0.22)", "distance_to_the_next_valence_band_eV": 0.0}, "structure": {"cell": {"a": 7.394, "b": 7.338, "c": 9.108, "beta": 97.89}, "sites": [["Cs", "2e", -0.0081, 0.25, 0.407], ["Cs", "2e", 0.188, 0.25, 0.8523], ["Cs", "4f", 0.4201, 0.5001, 0.3033], ["O", "2e", 0.3315, 0.25, 0.5629], ["Br", "2e", 0.7036, 0.25, 0.0515], ["F", "2e", 0.8626, 0.25, 0.6694]], "relaxed_in": "r²SCAN+rVV10", "starting_structure": "a calculated one from the Alexandria database"}, "ground_state": {"method": "r²SCAN+rVV10", "program": "dft", "energy_above_hull_meV_per_atom": 78, "magnetic_order": "none"}, "notes_on_the_results": {"notes": ["Holes, whose edge lies at a point near k = (0.27, 0.33, 0.22): 6.51 mₑ along b, 22.0 at 18° from the normal to the bc plane and 52 at 18° from c, with a harmonic mean of 13.7. Their density-of-states mass, with all bands and valleys, is 18.0 mₑ. At the edge's own wavevector, the next band lies 0.10 eV lower. Among the states within 0.1 eV of the edge, that vertical distance falls to zero.", "A check of the slopes at some points suggests that the interpolation makes the holes about 11% too heavy."]}, "run_times": {"this_property": ["r²SCAN+rVV10 single point with band energies, 6 runs (14 atoms, 3×3×3 k-mesh): from 11 s (bands at 40 k-points) to 42 s (bands at 320 k-points) on 16 vCPUs, summing to 2.2 min.", "r²SCAN+rVV10 single point with band energies (14 atoms, 3×3×3 k-mesh, bands at 1 k-point): 13 s on 4 vCPUs (Intel Xeon).", "BoltzTraP2, band interpolation and Boltzmann transport (14 atoms, 7 bands, 530 irreducible k-points): 18 s on 4 vCPUs (Intel Xeon).", "Together these used 37 vCPU-minutes."]}}